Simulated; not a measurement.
{"material": "LaS on N-terminated diamond(001)", "family": "contacts to diamond", "design": {"semiconductor": "diamond", "face": "(001)", "contact": "LaS", "termination": "N"}, "name": "LaS on N-terminated diamond(001)", "semiconductor": "diamond", "semiconductor_face": "(001)", "contact": "LaS", "contact_structure": "relaxed from COD 1539531", "contact_space_group": "Fm-3m", "spin": "none, so any magnetic order is left out", "terminating_element": "N", "segregated_element": null, "method": "Periodic cells of alternating semiconductor and contact, each with two interfaces and its own orientation of the contact, which takes the strain. The learned potential PET-MAD chose each cell's endings and arrangement. Our DFT code then relaxed all but the semiconductor's middle in r²SCAN (PAW, 480 eV). A barrier joins r²SCAN's Fermi level to the bulk's HSE06 band edges through the electrostatic potential in that middle, with spin–orbit coupling in the valence edge. It and the interface energy are means of the cell's two interfaces. The interface energy is against the bulk semiconductor and the strained contact, whose strain energy is the learned potential's, at the chemical potentials given, which are in the middle of any range that is left free, and against the pure element for any added atoms. That with no reservoir has each cell at the potentials that favour it least, of those that the two crystals allow. A relaxation has settled once its forces are under 0.12 eV/Å and the next step promises under 0.03 eV, or once they are under 0.35 eV/Å and two steps have gained under 0.03 eV.", "check_against_measurements": {"summary": "This method failed its comparison with measurements on such contacts. Against published hole barriers of 38 contacts on bare or terminated diamond, it was 0.62 eV off (root mean square), and 0.31 eV too high on average. The difference between two contacts or terminations was 0.66 eV off, which ties with the 0.67 eV of predicting none. Compounds and interface energies are unchecked. That comparison came before terminated faces were made to keep their order, and a rerun of most of those cases was no better. The calculated gap is 5.30 eV, against a measured 5.47 (as quoted by Baumann and Nemanich, Journal of Applied Physics 83, 2072, 1998). So these values are this method's, and aren't known to be a real contact's.", "properties": {}}, "notes": ["with one cell, the barrier is that of the arrangement found, and another search could give a different one", "every interface is clean and at 0 K; the search lets the outer 3 to 4 Å of each crystal mix, which for a reactive metal can take up most or all of the contact, as that may be only 11 Å thick", "the search is short and can miss the lowest arrangement, and the barriers have no image lowering or band bending", "the k-mesh is shifted to leave out the zone's centre, so states at a band's very edge aren't sampled; a negative barrier means that the Fermi level lies in the band, and its size is rough", "VASP supplied the band edges' small steps from the k-mesh to the true extrema, and the spin–orbit shift", "each face has one terminating atom for each of its outer atoms, and the search favoured arrangements that keep that layer on it under the contact"], "electron_barrier_eV": 3.46, "hole_barrier_eV": 1.84, "hse06_band_gap_eV": 5.3, "interface_energy_J_per_m2": 1.84, "interface_energy_with_no_reservoir_J_per_m2": 1.84, "values_are": "means over the cells", "cells_without_a_result": 0, "barrier_standard_error_eV": 0.17, "barrier_standard_error_is": "from the 0.17 eV by which such a contact's cells usually scatter", "chemical_potentials_against_the_elements_eV": {"C": 0.0, "La": -2.44, "S": -2.44}, "cells": [{"contact_face": "(100)", "contact_strains_percent": [-4.4, -4.4], "area_angstrom2": 31.7, "formula": "C90La10N10S10", "electron_barrier_eV": 3.46, "hole_barrier_eV": 1.84, "interface_energy_J_per_m2": 1.84, "k_mesh": [6, 6, 1], "largest_force_eV_per_angstrom": 0.264, "relaxation_settled": true, "thickest_mixed_layer_angstrom": 0.0, "contact_atoms": 20, "contact_atoms_over_3.6_angstrom_from_the_semiconductors": 16, "structure_from_the_learned_potential": {"lattice_angstrom": [[2.518, 5.035, 0.0], [-5.035, 2.518, 0.0], [0.03, -1.139, 35.018]], "species": ["S", "S", "La", "La", "S", "S", "La", "La", "N", "N", "N", "N", "N", "C", "C", "C", "C", "C", "C", "C", "C", "C", "C", "C", "C", "C", "C", "C", "C", "C", "C", "C", "C", "C", "C", "C", "C", "C", "C", "C", "C", "C", "C", "C", "C", "C", "C", "C", "C", "C", "C", "C", "C", "C", "C", "C", "C", "C", "C", "C", "C", "C", "C", "C", "C", "C", "C", "C", "C", "C", "C", "C", "C", "C", "C", "C", "C", "C", "C", "C", "C", "C", "C", "C", "C", "C", "C", "C", "C", "C", "C", "C", "C", "C", "C", "C", "C", "C", "C", "C", "C", "C", "C", "N", "N", "N", "N", "N", "La", "La", "S", "S", "La", "La", "S", "S", "La", "La", "S", "S"], "cartesian_positions_angstrom": [[-2.483, 6.244, -14.089], [-1.223, 2.466, -14.052], [-3.74, 3.724, -13.987], [0.036, 4.983, -13.959], [-3.737, 3.726, -11.151], [0.028, 4.985, -11.116], [-1.22, 2.458, -10.189], [-2.493, 6.259, -9.728], [-1.27, 5.033, -7.976], [1.28, 5.045, -7.988], [1.251, 2.514, -7.962], [-3.763, 2.529, -7.962], [-1.257, 2.534, -7.906], [0.005, 5.038, -7.169], [-2.516, 5.026, -7.124], [-5.028, 2.534, -7.13], [-2.523, 2.525, -7.126], [0.012, 2.523, -7.127], [0.003, 6.294, -6.233], [0.008, 3.783, -6.225], [0.001, 1.265, -6.214], [-2.529, 3.778, -6.215], [-2.514, 6.298, -6.221], [-1.26, 3.778, -5.344], [-1.262, 1.258, -5.338], [-3.781, 3.777, -5.331], [-1.255, 6.292, -5.342], [1.267, 3.784, -5.336], [-1.261, 2.518, -4.452], [-1.253, 5.035, -4.452], [1.258, 2.52, -4.449], [-3.779, 2.516, -4.448], [1.259, 5.041, -4.448], [0.0, 5.036, -3.561], [-2.518, 2.518, -3.561], [-2.518, 5.036, -3.561], [0.0, 0.0, -3.561], [0.0, 2.518, -3.561], [0.0, 6.294, -2.67], [-2.518, 3.777, -2.67], [-2.518, 6.294, -2.67], [0.0, 1.259, -2.67], [0.0, 3.777, -2.67], [1.259, 3.777, -1.78], [-1.259, 1.259, -1.78], [-1.259, 3.777, -1.78], [-1.259, 6.294, -1.78], [-3.777, 3.777, -1.78], [1.259, 5.036, -0.89], [-1.259, 2.518, -0.89], [-1.259, 5.036, -0.89], [-3.777, 2.518, -0.89], [1.259, 2.518, -0.89], [-2.518, 5.036, 0.0], [0.0, 0.0, 0.0], [0.0, 2.518, 0.0], [0.0, 5.036, 0.0], [-2.518, 2.518, 0.0], [-2.518, 6.294, 0.89], [0.0, 1.259, 0.89], [0.0, 3.777, 0.89], [-2.518, 1.259, 0.89], [-2.518, 3.777, 0.89], [-1.259, 3.777, 1.78], [-1.259, 6.294, 1.78], [-3.777, 3.777, 1.78], [1.259, 3.777, 1.78], [-1.259, 1.259, 1.78], [-1.259, 5.036, 2.67], [-3.777, 2.518, 2.67], [1.259, 2.518, 2.67], [1.259, 5.036, 2.67], [-1.259, 2.518, 2.67], [0.0, 2.518, 3.561], [0.0, 5.036, 3.561], [-2.518, 2.518, 3.561], [-2.518, 5.036, 3.561], [0.0, 0.0, 3.561], [-2.524, 1.258, 4.449], [-0.0, 3.777, 4.448], [-2.52, 3.776, 4.45], [0.002, 1.26, 4.45], [-2.516, 6.294, 4.451], [-1.261, 3.774, 5.335], [-3.777, 3.779, 5.338], [1.258, 3.782, 5.336], [-1.259, 6.294, 5.34], [-1.261, 1.256, 5.338], [-1.26, 2.516, 6.231], [-3.778, 2.519, 6.223], [-3.778, 5.041, 6.229], [-1.256, 5.03, 6.231], [1.256, 5.036, 6.23], [-5.032, 2.521, 7.1], [-2.526, 2.522, 7.106], [-2.514, 5.031, 7.103], [0.004, 2.524, 7.118], [-0.002, 5.03, 7.119], [-0.01, 6.295, 8.008], [-2.515, 6.305, 8.007], [0.004, 1.261, 8.01], [-2.526, 3.77, 8.022], [0.004, 3.775, 8.061], [-1.263, 1.252, 8.787], [-1.248, 6.306, 8.841], [-3.796, 3.79, 8.849], [1.28, 3.782, 8.865], [-1.278, 3.78, 8.869], [-2.486, 5.09, 10.618], [-1.197, 1.34, 11.063], [0.054, 3.857, 11.997], [-3.716, 2.578, 12.035], [0.062, 3.845, 14.844], [-3.714, 2.584, 14.872], [-1.195, 1.328, 14.947], [-2.457, 5.103, 14.977], [-1.195, 1.327, 17.955], [-2.454, 5.104, 17.953], [-3.714, 2.587, 17.956], [0.062, 3.846, 17.956]]}, "structure_relaxed_in_r2scan": {"lattice_angstrom": [[2.518, 5.035, 0.0], [-5.035, 2.518, 0.0], [0.023, -1.144, 34.829]], "species": ["S", "S", "La", "La", "S", "S", "La", "La", "N", "N", "N", "N", "N", "C", "C", "C", "C", "C", "C", "C", "C", "C", "C", "C", "C", "C", "C", "C", "C", "C", "C", "C", "C", "C", "C", "C", "C", "C", "C", "C", "C", "C", "C", "C", "C", "C", "C", "C", "C", "C", "C", "C", "C", "C", "C", "C", "C", "C", "C", "C", "C", "C", "C", "C", "C", "C", "C", "C", "C", "C", "C", "C", "C", "C", "C", "C", "C", "C", "C", "C", "C", "C", "C", "C", "C", "C", "C", "C", "C", "C", "C", "C", "C", "C", "C", "C", "C", "C", "C", "C", "C", "C", "C", "N", "N", "N", "N", "N", "La", "La", "S", "S", "La", "La", "S", "S", "La", "La", "S", "S"], "cartesian_positions_angstrom": [[-2.49, 6.254, -13.99], [-1.231, 2.474, -13.915], [-3.748, 3.735, -13.988], [0.026, 4.993, -13.98], [-3.749, 3.742, -11.114], [0.012, 4.994, -11.098], [-1.234, 2.465, -10.198], [-2.503, 6.273, -9.766], [-1.279, 5.047, -7.983], [1.289, 5.034, -7.992], [1.25, 2.511, -7.968], [-3.772, 2.545, -7.97], [-1.258, 2.534, -7.917], [0.005, 5.044, -7.185], [-2.525, 5.037, -7.137], [-5.026, 2.54, -7.137], [-2.525, 2.532, -7.144], [0.007, 2.524, -7.139], [0.0, 6.301, -6.24], [0.007, 3.79, -6.239], [0.005, 1.269, -6.221], [-2.524, 3.787, -6.224], [-2.517, 6.307, -6.22], [-1.258, 3.784, -5.352], [-1.258, 1.262, -5.351], [-3.777, 3.78, -5.341], [-1.256, 6.292, -5.344], [1.26, 3.78, -5.346], [-1.261, 2.521, -4.454], [-1.257, 5.037, -4.446], [1.259, 2.521, -4.447], [-3.776, 2.521, -4.447], [1.259, 5.038, -4.454], [0.0, 5.036, -3.561], [-2.518, 2.518, -3.561], [-2.518, 5.036, -3.561], [0.0, 0.0, -3.561], [0.0, 2.518, -3.561], [0.0, 6.294, -2.67], [-2.518, 3.777, -2.67], [-2.518, 6.294, -2.67], [0.0, 1.259, -2.67], [0.0, 3.777, -2.67], [1.259, 3.777, -1.78], [-1.259, 1.259, -1.78], [-1.259, 3.777, -1.78], [-1.259, 6.294, -1.78], [-3.777, 3.777, -1.78], [1.259, 5.036, -0.89], [-1.259, 2.518, -0.89], [-1.259, 5.036, -0.89], [-3.777, 2.518, -0.89], [1.259, 2.518, -0.89], [-2.518, 5.036, 0.0], [0.0, 0.0, 0.0], [0.0, 2.518, 0.0], [0.0, 5.036, 0.0], [-2.518, 2.518, 0.0], [-2.518, 6.294, 0.89], [0.0, 1.259, 0.89], [0.0, 3.777, 0.89], [-2.518, 1.259, 0.89], [-2.518, 3.777, 0.89], [-1.259, 3.777, 1.78], [-1.259, 6.294, 1.78], [-3.777, 3.777, 1.78], [1.259, 3.777, 1.78], [-1.259, 1.259, 1.78], [-1.259, 5.036, 2.67], [-3.777, 2.518, 2.67], [1.259, 2.518, 2.67], [1.259, 5.036, 2.67], [-1.259, 2.518, 2.67], [0.0, 2.518, 3.561], [0.0, 5.036, 3.561], [-2.518, 2.518, 3.561], [-2.518, 5.036, 3.561], [0.0, 0.0, 3.561], [-2.521, 1.258, 4.448], [-0.003, 3.779, 4.448], [-2.524, 3.776, 4.45], [-0.008, 1.258, 4.45], [-2.516, 6.294, 4.451], [-1.261, 3.779, 5.339], [-3.784, 3.781, 5.337], [1.256, 3.78, 5.339], [-1.257, 6.295, 5.34], [-1.266, 1.26, 5.341], [-1.263, 2.521, 6.24], [-3.777, 2.521, 6.231], [-3.78, 5.041, 6.236], [-1.259, 5.034, 6.237], [1.256, 5.037, 6.241], [-5.033, 2.522, 7.113], [-2.522, 2.525, 7.117], [-2.518, 5.041, 7.11], [-0.001, 2.527, 7.131], [-0.007, 5.031, 7.13], [-0.01, 6.3, 8.026], [-2.515, 6.307, 8.028], [0.001, 1.261, 8.033], [-2.53, 3.774, 8.037], [-0.006, 3.781, 8.079], [-1.265, 1.249, 8.807], [-1.253, 6.322, 8.853], [-3.79, 3.78, 8.864], [1.277, 3.771, 8.875], [-1.287, 3.786, 8.89], [-2.488, 5.094, 10.66], [-1.213, 1.356, 11.085], [0.043, 3.863, 11.996], [-3.739, 2.582, 12.014], [0.051, 3.851, 14.883], [-3.727, 2.59, 14.892], [-1.208, 1.334, 14.826], [-2.469, 5.107, 14.898], [-1.208, 1.331, 17.87], [-2.466, 5.108, 17.87], [-3.726, 2.59, 17.867], [0.051, 3.849, 17.867]]}}], "run_times": ["structure search with the learned potential PET-MAD (120 atoms): 869 s on 16 vCPUs (Intel Xeon).", "r²SCAN relaxation in our DFT code (120 atoms): 117 s on 16 vCPUs (Intel Xeon).", "r²SCAN single point in our DFT code (120 atoms): 345 s on 16 vCPUs (Intel Xeon)."]}